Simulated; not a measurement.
{"material": "amorphous SiO₂/largely crystalline HfO₂ with an oxide layer of 75% Nb and 25% Ac", "family": "dipole layers between amorphous silica and largely crystalline hafnia", "design": {"dopant": "Ac", "codopant": "Nb", "share": 75}, "added_cations_1e14_per_cm2": {"Ac": 1.81, "Nb": 5.44}, "method": "Learned potentials made this structure. NEP89 quenched the two films, and PET-MAD relaxed them, and then, with every mass set to 25 u, melted the middle of the stack at 5000 K, held it at 3200 K for 4.5 ps, cooled it to 1400 K in 9 ps and then to 100 K, and relaxed it. r²SCAN at 500 eV (PAW, Γ point, dipole correction) then relaxed it for up to 12 steps, towards 0.12 eV/Å. Atoms tagged 0 stayed where the potentials put them, and those tagged 2 moved as one body. The undoped stacks' and crystalline oxides' values were calculated beforehand in the DFT code, with the same PAW files. A threshold shift is the vacuum step of a blank, which is the same stack with a layer of HfO₂, less this stack's.", "check_against_measurements": "This method missed its check: for six elements, differences between mean shifts were 0.32 V off, where 0.25 was allowed and predicting no change gives 0.44. That supports a large change's direction, and not its size. The other quantities are unchecked. No measured shift was compared for Ac. No measured shift was compared for Nb.", "limits": "There is no silicon channel, gate metal or fixed charge, and the layer was put at the interface by hand. The potentials have no explicit long-range electrostatics. PET-MAD's energies favour large dipoles more than r²SCAN's do, so it probably exaggerates differences between layers. The slab's free faces can set its gap. The melt's height is fixed by an assumed volume for each oxide, which the added thickness mostly repeats.", "note": "This is one small glass. Its step scatters from glass to glass by 0.6 to 1.2 V, depending on the layer, so only the mean of many is a prediction. A state's shares are as the DFT code divides it among the atoms, and another division would give other shares.", "zero_of_the_shifts": "The blank only adds HfO₂ to HfO₂, which should shift nothing, yet its vacuum step lies 0.26 ± 0.05 V from that of the stack with no layer, for an unknown cause. So the zero of these shifts is unsure by about that much, and those from the blank were mostly more negative than the measured ones. This layer's mean shift is negative from the blank and positive from the stack with no layer, so the calculation doesn't show which way it moves a threshold.", "threshold_shift_of_all_cells_V": {"mean": -0.181, "standard_error": 0.074, "cells": 128, "mean_from_the_stack_with_no_layer": 0.084}, "r2SCAN": {"vacuum_step_hafnia_less_silica_eV": -2.239, "slab_gap_eV": 2.801, "highest_filled_state_shares": {"O": 0.95, "Si": 0.04, "Hf": 0.0, "Ac": 0.0, "Nb": 0.0}, "lowest_empty_state_shares": {"O": 0.33, "Si": 0.0, "Hf": 0.06, "Ac": 0.0, "Nb": 0.61}, "threshold_shift_V": 0.595, "largest_force_left_eV_per_angstrom": 0.095, "dopants": {"Ac": {"effective_coordination_number": 5.83, "oxygen_bond_angstrom": 2.536, "share_of_its_oxygens_on_Si": 0.17, "share_of_its_oxygens_on_Hf": 0.5}, "Nb": {"effective_coordination_number": 4.43, "oxygen_bond_angstrom": 1.902, "share_of_its_oxygens_on_Si": 0.0, "share_of_its_oxygens_on_Hf": 0.72}}, "Si_O_Si_bridges": 47, "oxygens_on_one_Si": 3, "O_O_bonds": 0}, "structure_from_the_learned_potentials": {"cell_angstrom": [10.5, 10.5, 30.0], "elements": "O Si Si O O Si Si O O Si O O Si O O O O O Si O O O O O O O O O Si O O Si O O O Si Si O O O Si O O O Si O O Si O O Si Si Si O Si O O O O Si O O Si Si Si O Si Si O O O O O O Hf O Hf Hf O O O O Hf Hf O Hf O O O O O O Hf Hf O O Hf Hf O O Hf O O Hf Hf O O O O Hf Hf O O Hf O O Hf O O O O O Hf O O Hf O Hf O Hf O O O O Hf O O O Hf O O O O Hf Ac O O Nb O O O O Ac O O O Nb Nb O O Nb Nb O O O O O O Nb O", "tags": "01110100000101101000111101010101000000001111011110100011100101011101100111221122212122111222121122112212222111121121112212121211122222121122112111111111111111111111111111", "positions_angstrom": [[0.079, 10.281, 7.806], [8.468, 3.172, 11.618], [6.94, 5.653, 10.797], [0.891, 3.545, 9.917], [1.404, 2.57, 7.602], [6.673, 3.186, 9.268], [5.028, 10.358, 7.17], [2.867, 2.865, 5.492], [10.083, 4.404, 7.825], [9.795, 4.608, 6.214], [2.537, 8.238, 8.574], [8.032, 2.778, 10.09], [1.362, 2.436, 5.98], [8.773, 8.372, 11.92], [4.164, 0.304, 10.922], [9.0, 10.304, 5.646], [7.558, 6.999, 10.165], [5.268, 10.115, 8.749], [1.043, 3.939, 8.402], [8.203, 4.44, 5.863], [8.67, 9.14, 9.308], [5.635, 6.124, 11.65], [1.348, 1.37, 11.598], [0.932, 9.238, 10.233], [4.459, 1.349, 6.866], [6.31, 5.022, 16.472], [0.972, 0.906, 5.59], [4.418, 8.175, 10.481], [0.024, 10.211, 6.168], [1.464, 4.591, 12.18], [4.045, 9.175, 6.637], [4.38, 1.93, 11.184], [6.815, 3.069, 7.646], [0.403, 8.743, 5.647], [2.076, 5.134, 8.007], [9.358, 0.05, 8.858], [3.682, 5.298, 8.229], [0.218, 3.483, 5.453], [10.279, 6.094, 5.764], [7.656, 1.917, 5.527], [4.251, 6.649, 10.996], [0.58, 7.112, 12.773], [7.9, 4.759, 11.778], [3.094, 2.91, 11.162], [0.621, 7.326, 6.387], [3.87, 5.61, 9.809], [7.719, 2.294, 12.764], [5.082, 9.641, 10.28], [6.588, 9.454, 10.92], [2.228, 7.192, 6.176], [10.063, 8.383, 12.925], [4.264, 2.882, 6.338], [7.805, 0.562, 6.392], [8.265, 0.832, 7.937], [0.53, 0.054, 11.161], [5.436, 2.409, 9.994], [6.496, 4.779, 9.521], [6.435, 10.212, 6.388], [4.238, 3.925, 7.595], [1.502, 6.172, 11.807], [4.31, 6.599, 7.475], [1.113, 6.628, 10.287], [3.308, 7.849, 7.185], [1.391, 3.063, 11.376], [1.118, 7.91, 9.265], [9.83, 0.707, 10.247], [7.058, 3.302, 6.075], [7.887, 8.52, 10.574], [3.064, 6.617, 12.118], [5.545, 3.432, 5.458], [0.199, 7.421, 7.972], [10.038, 3.024, 12.057], [4.169, 9.753, 18.257], [6.861, 0.239, 20.354], [4.254, 3.881, 23.021], [0.372, 3.884, 24.495], [4.699, 9.559, 16.197], [3.728, 7.58, 18.848], [5.67, 5.636, 22.538], [3.14, 5.631, 22.733], [2.814, 0.38, 24.543], [9.63, 2.146, 18.973], [6.918, 2.13, 24.121], [6.199, 5.669, 20.48], [8.391, 5.631, 22.733], [6.919, 9.13, 24.121], [8.792, 4.909, 14.711], [4.421, 0.314, 20.875], [6.765, 2.66, 18.442], [8.063, 7.379, 24.545], [5.623, 3.884, 24.493], [5.667, 2.134, 22.536], [3.46, 4.172, 19.168], [1.669, 9.128, 24.123], [4.253, 2.089, 19.062], [9.778, 3.932, 20.85], [1.668, 5.63, 24.124], [4.255, 7.381, 23.022], [9.734, 0.327, 20.941], [1.929, 1.257, 18.137], [1.668, 2.13, 24.121], [0.373, 0.384, 24.494], [5.666, 9.646, 14.424], [9.506, 3.881, 23.021], [9.505, 7.382, 23.021], [0.372, 7.385, 24.497], [0.418, 2.135, 22.538], [4.51, 7.659, 20.839], [3.953, 7.588, 16.775], [0.275, 9.196, 20.368], [5.655, 2.953, 16.84], [3.141, 9.13, 22.733], [7.606, 5.965, 18.971], [0.586, 5.503, 20.258], [8.064, 0.38, 24.544], [5.988, 8.19, 18.881], [6.236, 1.252, 14.058], [4.593, 3.908, 20.855], [2.813, 7.378, 24.546], [3.14, 2.133, 22.732], [10.305, 7.306, 20.836], [8.39, 9.132, 22.733], [5.896, 2.104, 20.348], [2.814, 3.88, 24.547], [4.818, 5.728, 19.022], [9.504, 0.382, 23.02], [2.101, 8.86, 19.384], [8.586, 3.772, 18.985], [5.199, 1.134, 16.066], [4.254, 0.382, 23.02], [5.622, 0.385, 24.494], [0.42, 5.635, 22.539], [8.391, 2.132, 22.731], [5.622, 7.384, 24.497], [0.381, 2.064, 20.428], [0.419, 9.134, 22.537], [7.978, 0.264, 14.424], [3.844, 3.92, 17.137], [6.919, 5.63, 24.123], [5.669, 9.134, 22.538], [9.106, 8.742, 18.978], [5.0, 4.76, 14.114], [8.065, 3.88, 24.546], [7.591, 8.81, 14.841], [3.257, 5.609, 15.433], [6.813, 2.897, 15.144], [6.8, 6.96, 14.387], [1.649, 0.943, 16.228], [6.914, 8.863, 16.709], [10.083, 5.254, 18.564], [8.784, 6.996, 16.696], [5.015, 1.889, 12.676], [9.515, 2.234, 14.532], [7.214, 7.541, 21.035], [2.876, 10.107, 15.654], [7.116, 3.844, 20.557], [3.146, 0.369, 19.382], [7.832, 7.731, 18.158], [1.548, 2.442, 15.225], [0.922, 5.392, 15.919], [6.167, 9.001, 20.626], [6.711, 5.131, 14.688], [2.329, 6.029, 19.231], [0.228, 9.852, 12.61], [10.47, 0.422, 15.982], [1.745, 3.63, 20.093], [9.472, 8.337, 14.399], [9.023, 3.644, 16.92], [9.673, 5.313, 16.367], [1.693, 0.462, 20.616]]}, "structure_after_r2SCAN": {"cell_angstrom": [10.5, 10.5, 30.0], "elements": "O Si Si O O Si Si O O Si O O Si O O O O O Si O O O O O O O O O Si O O Si O O O Si Si O O O Si O O O Si O O Si O O Si Si Si O Si O O O O Si O O Si Si Si O Si Si O O O O O O Hf O Hf Hf O O O O Hf Hf O Hf O O O O O O Hf Hf O O Hf Hf O O Hf O O Hf Hf O O O O Hf Hf O O Hf O O Hf O O O O O Hf O O Hf O Hf O Hf O O O O Hf O O O Hf O O O O Hf Ac O O Nb O O O O Ac O O O Nb Nb O O Nb Nb O O O O O O Nb O", "tags": "01110100000101101000111101010101000000001111011110100011100101011101100111221122212122111222121122112212222111121121112212121211122222121122112111111111111111111111111111", "positions_angstrom": [[0.079, 10.281, 7.806], [8.568, 3.24, 11.554], [6.985, 5.69, 10.794], [0.924, 3.588, 9.915], [1.404, 2.57, 7.602], [6.72, 3.236, 9.258], [5.028, 10.358, 7.17], [2.867, 2.865, 5.492], [10.083, 4.404, 7.825], [9.795, 4.608, 6.214], [2.537, 8.238, 8.574], [8.112, 2.857, 10.036], [1.362, 2.436, 5.98], [8.776, 8.518, 12.008], [4.207, 0.366, 10.932], [9.0, 10.304, 5.646], [7.635, 7.046, 10.239], [5.268, 10.115, 8.749], [1.043, 3.939, 8.402], [8.203, 4.44, 5.863], [8.686, 9.151, 9.341], [5.665, 6.151, 11.631], [1.414, 1.413, 11.497], [0.933, 9.257, 10.185], [4.459, 1.349, 6.866], [6.703, 5.215, 16.372], [0.972, 0.906, 5.59], [4.426, 8.217, 10.49], [0.024, 10.211, 6.168], [1.528, 4.639, 12.162], [4.045, 9.175, 6.637], [4.434, 1.996, 11.176], [6.815, 3.069, 7.646], [0.403, 8.743, 5.647], [2.076, 5.134, 8.007], [9.358, 0.05, 8.858], [3.682, 5.298, 8.229], [0.218, 3.483, 5.453], [10.279, 6.094, 5.764], [7.656, 1.917, 5.527], [4.286, 6.682, 10.97], [0.62, 7.16, 12.698], [7.963, 4.812, 11.765], [3.148, 2.974, 11.153], [0.621, 7.326, 6.387], [3.883, 5.632, 9.807], [7.816, 2.361, 12.671], [5.096, 9.685, 10.289], [6.598, 9.496, 10.935], [2.228, 7.192, 6.176], [10.178, 8.47, 12.885], [4.264, 2.882, 6.338], [7.805, 0.562, 6.392], [8.265, 0.832, 7.937], [0.592, 0.102, 11.094], [5.494, 2.456, 9.985], [6.55, 4.835, 9.504], [6.435, 10.212, 6.388], [4.238, 3.925, 7.595], [1.547, 6.198, 11.772], [4.31, 6.599, 7.475], [1.164, 6.64, 10.259], [3.308, 7.849, 7.185], [1.444, 3.107, 11.362], [1.12, 7.92, 9.246], [9.845, 0.734, 10.231], [7.058, 3.302, 6.075], [7.908, 8.579, 10.627], [3.116, 6.649, 12.129], [5.545, 3.432, 5.458], [0.199, 7.421, 7.972], [10.129, 3.09, 12.007], [4.514, 10.076, 18.097], [7.141, 0.646, 20.132], [4.553, 4.336, 22.792], [0.671, 4.339, 24.266], [4.917, 9.815, 16.007], [4.011, 7.961, 18.646], [5.969, 6.091, 22.309], [3.439, 6.086, 22.504], [3.113, 0.835, 24.314], [9.888, 2.556, 18.775], [7.217, 2.586, 23.892], [6.494, 6.102, 20.255], [8.69, 6.087, 22.504], [7.218, 9.585, 23.892], [9.065, 5.176, 14.506], [4.682, 0.833, 20.636], [7.07, 3.024, 18.234], [8.362, 7.835, 24.316], [5.922, 4.339, 24.264], [5.966, 2.589, 22.307], [3.731, 4.593, 18.916], [1.968, 9.584, 23.894], [4.606, 2.516, 18.742], [10.045, 4.388, 20.625], [1.968, 6.085, 23.894], [4.554, 7.837, 22.793], [10.025, 0.761, 20.73], [2.427, 1.615, 17.701], [1.968, 2.586, 23.892], [0.672, 0.839, 24.265], [5.858, 9.833, 14.239], [9.805, 4.336, 22.792], [9.804, 7.838, 22.792], [0.671, 7.841, 24.268], [0.717, 2.59, 22.308], [4.808, 8.097, 20.634], [4.223, 7.893, 16.612], [0.546, 9.637, 20.09], [5.84, 3.225, 16.687], [3.44, 9.585, 22.504], [7.931, 6.355, 18.816], [0.854, 5.938, 19.996], [8.363, 0.835, 24.315], [6.307, 8.508, 18.696], [6.427, 1.434, 13.956], [4.846, 4.296, 20.629], [3.112, 7.833, 24.317], [3.439, 2.588, 22.503], [10.614, 7.752, 20.602], [8.689, 9.587, 22.504], [6.172, 2.53, 20.108], [3.114, 4.336, 24.318], [5.104, 6.129, 18.834], [9.803, 0.837, 22.791], [2.388, 9.308, 19.155], [8.844, 4.189, 18.746], [5.343, 1.386, 15.904], [4.553, 0.837, 22.791], [5.921, 0.841, 24.265], [0.719, 6.091, 22.31], [8.69, 2.588, 22.502], [5.921, 7.84, 24.268], [0.634, 2.523, 20.219], [0.718, 9.59, 22.308], [8.172, 0.411, 14.33], [4.105, 4.355, 16.917], [7.218, 6.085, 23.894], [5.968, 9.59, 22.309], [9.429, 9.173, 18.714], [5.303, 4.73, 14.116], [8.364, 4.335, 24.316], [7.774, 8.972, 14.641], [3.537, 5.988, 15.061], [7.128, 3.03, 15.094], [6.916, 7.11, 14.244], [1.968, 1.119, 15.873], [7.163, 9.134, 16.516], [10.38, 5.663, 18.309], [9.009, 7.271, 16.522], [5.098, 2.003, 12.646], [9.658, 2.396, 14.526], [7.547, 7.99, 20.837], [3.114, 10.202, 15.328], [7.386, 4.269, 20.341], [3.438, 0.782, 19.086], [8.145, 8.108, 17.953], [1.745, 2.53, 14.779], [1.234, 5.701, 15.656], [6.467, 9.414, 20.397], [7.008, 5.286, 14.579], [2.61, 6.448, 19.042], [0.364, 9.903, 12.548], [10.77, 0.603, 15.927], [1.998, 4.037, 19.803], [9.683, 8.457, 14.389], [9.386, 3.984, 16.714], [9.992, 5.648, 16.118], [1.956, 0.942, 20.266]]}, "run_times": ["melt and quench of 2 cells with the learned potential PET-MAD, 64 runs (170 atoms): 3,037 to 6,193 s each on 4 vCPUs (AMD EPYC, Intel Xeon).", "r²SCAN relaxation, 128 runs (170 atoms): 350 to 2,711 s each on 16 vCPUs (AMD EPYC, Intel Xeon).", "HSE06 single point, 4 runs (170 atoms): 1,071 to 3,193 s each on 16 vCPUs (AMD EPYC, Intel Xeon)."]}